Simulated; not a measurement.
{"formula": "BaAuZn2", "space_group": "Cmcm", "property": "orbital make-up of the electronic states", "method": {"name": "r²SCAN, with Löwdin's projections of the states", "program": "our DFT code", "known_error": "In our tests on 61 crystals, our DFT code and VASP agreed within 0.05 eV on a centre and 1 point on a share nine times in ten, but another choice of orbitals often changes a share by 10 to 60% of itself, and typically moves a centre by 0.1 eV, or by 0.3 for an early metal's d and 0.7 for a metal's p."}, "notes": ["Our DFT code projects the states on free atoms' orbitals, made orthogonal by Löwdin's method, and our own script averages over energy, so counts and shares are approximate.", "A shell's centre is the mean energy of the middle 80% of its filled states, over all its element's atoms, and its marks are the means around their 10% and 90% points. Its count includes its share of the bonds, so a formally empty shell has one too.", "In our tests against measurement (in arXiv:1505.05245 and arXiv:2007.11150), r²SCAN put the d states of Zn and Cd 1.6 to 3.2 eV too high.", "Energies are from the Fermi level, and states are counted down to −12 eV, or −17 for Ba 5p and Zn 3d. A shell may have gaps between its marks, so its centre is a mean and needn't be a level. Weight in a distant band can pull a mark far out, and the centre too.", "Densities of states are of both spins, and are converged to about 5%, except beside narrow peaks and in dips. Those at the Fermi level are averaged over about 0.1 eV, so beside a steep edge they take in its tail.", "The empty d shell of Ba is projected on for the shares, and not for the counts.", "The d shell of Ba is wide enough to take in part of the neighbours' states, so its weight at the Fermi level can be too high.", "These states are calculated without spin–orbit coupling, which would split Au 5d and Ba 5p."], "caution": "Some of these results are doubtful; see the notes after them.", "structure": {"cell": {"a": 4.3, "b": 11.826, "c": 7.769}, "sites": [["Ba", "4c", 0, 0.0463, 0.25], ["Au", "4c", 0, 0.7735, 0.25], ["Zn", "8f", 0, 0.3191, 0.0614]], "relaxed_in": "r²SCAN", "starting_structure": "a calculated one from the Alexandria database"}, "values": {"filled_shells": {"Ba 5p": {"electrons_per_atom": 6.0, "centre_eV": -14.15, "lower_mark_eV": -14.4, "upper_mark_eV": -13.9}, "Au 5d": {"electrons_per_atom": 9.8, "centre_eV": -5.04, "lower_mark_eV": -6.5, "upper_mark_eV": -4.3}, "Zn 3d": {"electrons_per_atom": 10.0, "centre_eV": -7.42, "lower_mark_eV": -7.8, "upper_mark_eV": -6.8}}, "states_at_the_fermi_level_per_eV_per_atom": 0.51, "mean_states_per_eV_per_atom_in_ranges_from_the_fermi_level": {"−1.5 to 0 eV": 0.4, "−0.3 to 0 eV": 0.47, "0 to 0.3 eV": 0.5, "0 to 1.5 eV": 0.5}, "shares_at_the_fermi_level_percent": {"Ba 5d": 39, "Au 5d": 3, "Zn 3d": 1, "the rest": 58}, "states_at_the_fermi_level_per_eV_per_atom_of_its_element": {"Ba 5d": 0.8, "Au 5d": 0.058, "Zn 3d": 0.006}}, "ground_state": {"method": "r²SCAN", "program": "our DFT code", "energy_above_hull_meV_per_atom": 58, "magnetic_order": "none"}, "notes_on_the_results": {"notes": ["Within 1.5 eV of the Fermi level the density of states, per eV and atom and averaged over about 0.1 eV, is highest (0.61) at +0.80 eV. Within 1.5 eV of the Fermi level it is lowest (0.30) at the lower end of that range.", "The rest of the states lies in shells that aren't named, such as most elements' outer s, or in no orbital, as between the atoms. At the Fermi level it is so large that the named shells are a poor description. Most metals' empty p shells aren't projected on, so their neighbours' counts and shares take in part of that weight."]}, "run_times": {"this_property": ["Our DFT code, r²SCAN single point with density of states, 2 runs (8 atoms, 405 k-points, 2,304-point k-mesh for the density of states): 34 to 38 s each on 16 vCPUs (Intel Xeon).", "Of these, the runs added for the analysis of the shells (methods run: r²SCAN) used 10 vCPU-minutes.", "Of these, the runs added for the analysis of the Fermi level (methods run: r²SCAN) used 9.1 vCPU-minutes.", "A calculation may also rest on runs that weren't added for it."]}}